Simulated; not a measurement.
{"formula": "CdZn3Se4", "space_group": "P-43m", "property": "dielectric response", "method": {"name": "r²SCAN perturbation theory, at 0 K", "program": "dft", "known_error": "In our tests against measurements, in r²SCAN, electronic permittivities of main-group and closed-shell compounds were typically 4% too high (65 crystals), and static ones under 20 were 4% off (85, mostly measured at room temperature)."}, "notes": ["The indices and the reflectance, at normal incidence, hold well below the gap and above the vibrations, and the polarisability is by Clausius and Mossotti's relation.", "Tensors have x along a and y in the plane of a and b, and a Born tensor is that of the atom at its site's listed position, with a row for each direction of the field.", "The listed frequencies are harmonic, at Γ and transverse, with each degenerate set given once. Stability away from Γ wasn't calculated.", "The static permittivity is for a cell that keeps its shape, so it leaves out any part from a piezoelectric strain.", "The remaining notes are on the crystal's structure and ground state.", "The gap in r²SCAN is typically 20 to 30% too narrow, by our tests."], "caution": "Some of these results are doubtful; see the notes after them.", "structure": {"cell": {"a": 5.783}, "sites": [["Cd", "1a", 0, 0, 0], ["Zn", "3c", 0, 0.5, 0.5], ["Se", "4e", 0.2615, 0.2615, 0.2615]], "relaxed_in": "r²SCAN", "starting_structure": "a calculated one from the Materials Project"}, "values": {"static_permittivity": 9.74, "electronic_permittivity": 6.46, "ionic_permittivity": 3.28, "refractive_index": 2.54, "principal_refractive_indices": [2.542, 2.542, 2.542], "birefringence": 0.0, "reflectance_below_the_gap": 0.189, "electronic_polarisability_Å3_per_formula_unit": 29.8, "static_permittivity_tensor": [[9.74, 0, 0], [0, 9.74, 0], [0, 0, 9.74]], "electronic_permittivity_tensor": [[6.46, 0, 0], [0, 6.46, 0], [0, 0, 6.46]], "born_charges_e": [{"site": "Cd", "mean": 2.18}, {"site": "Zn", "mean": 2.09, "tensor": [[2.29, 0, 0], [0, 1.99, 0], [0, 0, 1.99]]}, {"site": "Se", "mean": -2.12, "tensor": [[-2.12, 0.07, 0.07], [0.07, -2.12, 0.07], [0.07, 0.07, -2.12]]}], "infrared_active_frequencies_cm-1": [56, 180, 194, 206], "permittivity_that_each_adds": [0.04, 0.76, 2.16, 0.32], "other_optical_frequencies_cm-1": [70, 186, 194, 195], "highest_polar_longitudinal_frequency_cm-1": 237}, "ground_state": {"method": "r²SCAN", "program": "dft", "energy_above_hull_meV_per_atom": 14, "magnetic_order": "none"}, "notes_on_the_results": {"notes": ["The k-mesh may be coarse for the vibrations. It wasn't refined further, since a small error in their forces would change the static permittivity by under 4%.", "Of the 3.28 that the ions add to the mean permittivity, 2.16 comes from the vibration at 194 cm⁻¹ (kinetic energy 65% Zn and 34% Se), 0.76 from that at 180 cm⁻¹ (42% Zn, 35% Cd and 23% Se) and 0.32 from that at 206 cm⁻¹ (59% Se and 36% Zn). The polar vibrations' mean frequency, weighted by what each adds and taken over inverse squares, is 192 cm⁻¹. That leaves out those under 180 cm⁻¹, which together add only 0.04.", "The lowest optical vibration's kinetic energy is 41% Cd, 33% Se and 26% Zn, and the highest one's 59% Se and 36% Zn.", "The remaining notes are on the crystal's structure and ground state.", "Learned potentials relaxed some other structures of this formula and put them higher, and DFT didn't calculate them, so one may still be lower."]}, "run_times": {"this_property": ["r²SCAN DFPT Γ-point phonons, permittivity and Born charges with their ground state (8 atoms, 5×5×5 k-mesh, 7×7×7 k-mesh for the density and further k-points of its own for the field's response): 54 s on 16 vCPUs (Intel Xeon)."]}}